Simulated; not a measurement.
{"formula": "YOF", "space_group": "Pnma", "property": "lattice thermal conductivity", "of": {"temperature_K": 300}, "method": {"name": "the phonons' Boltzmann equation with three-phonon, four-phonon and isotope scattering, and wave-like tunnelling between branches, on forces from r²SCAN", "program": "The DFT code, phono3py 4.13 and FourPhonon 1.3, with our own scripts for the force constants", "known_error": "In our test of r²SCAN near 300 K on 44 crystals that are bonded in three dimensions, it lay typically 13% above single crystals' measured values and 50% above polycrystals', and one in ten was off by a factor of 2."}, "notes": ["The crystal is taken as perfectly ordered, and any mixing of its elements on one kind of site, as in a solid solution, would usually lower the conductivity, and greatly if their masses differ widely.", "The conductivity is a mean over directions, for the perfect lattice as it is at 0 K, whether or not that survives to this temperature.", "The force constants were fitted to the forces in 118 randomly displaced supercells, with Born charges found by perturbation theory with r²SCAN.", "The strongest bonds set the cubic forces' share, which says little of a loosely held atom.", "The carriers' medians are weighted by the heat that each mode carries, and that of the free path needn't be the product of the other two. These medians follow whichever modes still carry the heat, so more scattering can raise them.", "Branches are counted from the lowest at each wavevector.", "The phonons' mesh has 715 wavevectors, and a listed mode's share of the heat is that of all its equivalent wavevectors together. The modes nearest Γ also stand for the longer waves that the mesh misses, so their shares, and those of the lowest frequencies, depend on the mesh.", "Tunnelling between branches is in the conductivity, and is left out of the shares of the heat and of the medians.", "The grains' walls are taken to scatter every phonon. The values by axis within one grain have the bulk crystal's tunnelling.", "Wavevectors q are in the reciprocal axes of the conventional cell.", "The remaining notes are on the crystal's structure and ground state.", "The gap in r²SCAN is typically 20 to 30% too narrow, by our tests."], "values": {"conductivity_W_per_m_K": 8.1, "conductivity_by_axis_W_per_m_K": {"a": 5.1, "b": 9.9, "c": 9.3}, "isotopically_pure_conductivity_W_per_m_K": 8.1, "conductivity_in_100_nm_grains_W_per_m_K": 6.0, "conductivity_by_axis_within_one_100_nm_grain_W_per_m_K": {"a": 3.5, "b": 7.3, "c": 7.3}, "frequency_below_which_heat_is_carried_in_100_nm_grains_cm-1": {"50%": 116, "90%": 402}, "percent_of_heat_by_the_lowest_three_branches_in_100_nm_grains": 41, "lattice_thermal_diffusivity_mm2_per_s": 3.3, "isochoric_heat_capacity_MJ_per_m3_K": 2.5, "heat_carriers": {"median_free_path_nm": 15, "median_speed_km_per_s": 3.1, "median_lifetime_ps": 5.2, "percent_of_heat_capacity_that_carries_half_the_heat": 2.6}, "frequency_below_which_heat_is_carried_cm-1": {"50%": 92, "90%": 367}, "percent_of_heat_by_frequency_cm-1": {"0 to 50": 27, "50 to 100": 27, "100 to 150": 19, "150 to 200": 9, "200 to 250": 4, "250 to 300": 2, "300 to 350": 1, "350 to 400": 4, "400 to 450": 4, "over 450": 4}, "percent_of_heat_by_branch": {"1": 16, "2": 24, "3": 15, "4": 6, "5": 6, "6": 3, "7 to 36": 31}, "modes_that_carry_the_most_heat": [{"branch": 2, "at": "q = (0, 1/13, 0)", "equivalent_wavevectors": 2, "frequency_cm-1": 31, "speed_km_per_s": 4.4, "lifetime_ps": 120, "percent_of_heat": 3.9}, {"branch": 2, "at": "q = (0, 0, 1/11)", "equivalent_wavevectors": 2, "frequency_cm-1": 33, "speed_km_per_s": 4.3, "lifetime_ps": 96, "percent_of_heat": 3.4}, {"branch": 3, "at": "q = (1/5, 0, 0)", "equivalent_wavevectors": 2, "frequency_cm-1": 40, "speed_km_per_s": 6.5, "lifetime_ps": 46, "percent_of_heat": 2.8}, {"branch": 2, "at": "q = (1/5, 0, 1/11)", "equivalent_wavevectors": 4, "frequency_cm-1": 38, "speed_km_per_s": 4.0, "lifetime_ps": 36, "percent_of_heat": 1.7}, {"branch": 3, "at": "q = (0, 1/13, 0)", "equivalent_wavevectors": 2, "frequency_cm-1": 45, "speed_km_per_s": 6.5, "lifetime_ps": 24, "percent_of_heat": 1.7}, {"branch": 1, "at": "q = (1/5, 1/13, 0)", "equivalent_wavevectors": 4, "frequency_cm-1": 34, "speed_km_per_s": 3.7, "lifetime_ps": 42, "percent_of_heat": 1.6}, {"branch": 2, "at": "q = (1/5, 1/13, 1/11)", "equivalent_wavevectors": 8, "frequency_cm-1": 44, "speed_km_per_s": 3.8, "lifetime_ps": 20, "percent_of_heat": 1.5}, {"branch": 2, "at": "q = (1/5, 1/13, 0)", "equivalent_wavevectors": 4, "frequency_cm-1": 37, "speed_km_per_s": 4.0, "lifetime_ps": 32, "percent_of_heat": 1.5}], "heat_capacity_weighted_anharmonic_linewidth_percent_of_frequency": 2.2, "cubic_forces_at_classical_thermal_displacements_percent_of_harmonic": 14, "four_phonon_percent_of_heat_carrying_phonons_scattering": 5, "tunnelling_percent_of_conductivity": 4}, "structure": {"cell": {"a": 10.961, "b": 3.697, "c": 4.064}, "sites": [["Y", "4c", 0.1014, 0.25, 0.2467], ["O", "4c", 0.0165, 0.25, 0.7449], ["F", "4c", 0.2736, 0.25, 0.5884]], "relaxed_in": "r²SCAN", "starting_structure": "a calculated one from the Alexandria database"}, "ground_state": {"method": "r²SCAN", "program": "dft", "energy_above_hull_meV_per_atom": 19, "magnetic_order": "none"}, "notes_on_the_results": {"notes": ["The conductivity would be 6% higher without four-phonon scattering, and 1% lower in the relaxation-time approximation.", "Our own correction for the longest sound waves, which phono3py's mesh samples poorly, gives 11% of the conductivity.", "Tunnelling isn't calculated again for the mean values without four-phonon scattering, with one isotope of each element and in grains, but is held at 0.36 W/(m K).", "By the fitted force constants, the lowest optical mode at Γ is 72 cm⁻¹, moving the atoms mostly along b, with 82% of its kinetic energy on Y and 16% on O; and the lowest mode of the waves that double the cell, at q = (1/2, 0, 0), is 46 cm⁻¹, moving the atoms mostly along b, with 75% of its kinetic energy on Y, 14% on O and 12% on F.", "A separate calculation of its harmonic spectrum, by frozen waves, found no imaginary mode at its own wavevectors.", "The remaining notes are on the crystal's structure and ground state.", "The crystal lies 19 meV per atom above another structure of this formula, a measured one (COD 2106385) in space group R-3m."]}, "run_times": {"this_property": ["Drawing of randomly displaced supercells: 1 s on 4 vCPUs (Intel Xeon).", "r²SCAN single point, 88 runs: from 11 s (48 atoms, 4 k-points) to 25 s (48 atoms, 2×2×2 k-mesh) on 4 vCPUs (AMD EPYC), summing to 28 min.", "r²SCAN single point, 34 runs: from 7 s (48 atoms, 12 k-points) to 12 s (60 atoms, 2×2×2 k-mesh) on 16 vCPUs (AMD EPYC), summing to 5.3 min.", "r²SCAN DFPT permittivity and Born charges with their ground state (12 atoms, 60 k-points, further k-points of its own for the field's response): 8 s on 16 vCPUs (AMD EPYC).", "phono3py and FourPhonon, phonon Boltzmann transport with three-phonon scattering and randomly sampled four-phonon processes, after a fit of force constants to given forces (12 atoms, 715 three-phonon q-points): 2.3 min on 16 vCPUs (AMD EPYC).", "Together these used 3.9 vCPU-hours."]}}